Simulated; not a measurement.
{"formula": "NaYCoWO6", "space_group": "P2_1", "property": "magnetic ordering temperature, exchange couplings and magnons", "method": {"name": "r²SCAN+U (U = 2.3 eV on Co and 3 eV on W) fit to collinear orders' energies, with a classical Monte Carlo", "program": "The DFT code and UppASD 6.0.2", "known_error": "On oxides and fluorides with a U it was mostly too low, and came within a quarter of the measured ordering temperature for 7 of 9 in our first test but only 1 of 11 in a second, where it gave 0.1 to 2 times the measured one, and it was far too high for a ferromagnetic iodide."}, "notes": ["The couplings are from the energies of collinear orders, with the relaxed crystal held. 21 runs were made, in cells of up to 40 atoms. The k-meshes have 18 to 36 points.", "The magnons are from linear spin-wave theory without anisotropy.", "The Curie–Weiss temperature is much rougher than an ordering temperature, and can have the wrong sign where couplings compete.", "A coupling's neighbours are the number of such pairs that an atom of its first site has, on average.", "With the same couplings, quantum spins S would have mean-field and Curie–Weiss temperatures (S + 1)/S times as large as these classical ones.", "With a U the couplings and magnons may still be too strong. Classical spins order too low, which can hide that in the temperature.", "The values leave out spin–orbit coupling.", "The remaining notes are on the crystal's structure and ground state.", "In our tests on oxides, the gap in r²SCAN with a U missed measured ones by 0.5 eV on average, and was about as often too wide as too narrow.", "r²SCAN+U can choose the wrong magnetic order, or give one to a crystal that really has none."], "structure": {"cell": {"a": 5.344, "b": 5.535, "c": 7.78, "beta": 90.23}, "sites": [["Na", "2a", 0.2461, 0, 0.0012], ["Y", "2a", 0.2656, 0.105, 0.5007], ["Co", "2a", 0.2496, 0.5453, 0.7508], ["W", "2a", 0.2393, 0.5398, 0.235], ["O", "2a", 0.0542, 0.2174, 0.7796], ["O", "2a", 0.0787, 0.2407, 0.214], ["O", "2a", 0.1418, 0.5025, 0.4945], ["O", "2a", 0.3312, 0.5733, 0.0118], ["O", "2a", 0.4364, 0.8172, 0.3166], ["O", "2a", 0.4668, 0.846, 0.6861]], "relaxed_in": "r²SCAN+U (U = 2.3 eV on Co and 3 eV on W)", "starting_structure": "a calculated one from the Open Quantum Materials Database"}, "values": {"neel_temperature_K": 7.3, "mean_field_temperature_K": 11, "curie_weiss_temperature_K": -12, "model_keeps_the_order": true, "magnon_bandwidth_meV": 2.2, "fastest_magnon_speed_km_per_s": 1.4, "slowest_magnon_speed_km_per_s": 0.78, "mean_spins_with_what_they_induce_μB": {"Co": 3.0}, "chief_couplings": [{"pair": "Co–Co", "distance_Å": 5.34, "neighbours": 2, "spins": "opposed", "J_meV": -0.16}, {"pair": "Co–Co", "distance_Å": 5.46, "neighbours": 2, "spins": "opposed", "J_meV": -0.35}, {"pair": "Co–Co", "distance_Å": 5.46, "neighbours": 4, "spins": "half opposed", "J_meV": 0.12}, {"pair": "Co–Co", "distance_Å": 5.49, "neighbours": 2, "spins": "parallel", "J_meV": 0.01}, {"pair": "Co–Co", "distance_Å": 5.54, "neighbours": 2, "spins": "parallel", "J_meV": -0.21}, {"pair": "Co–Co", "distance_Å": 7.69, "neighbours": 2, "spins": "opposed", "J_meV": -0.45}, {"pair": "Co–Co", "distance_Å": 7.78, "neighbours": 2, "spins": "opposed", "J_meV": -0.66}]}, "ground_state": {"method": "r²SCAN+U", "program": "dft", "energy_above_hull_meV_per_atom": 1, "magnetic_order": "antiferromagnetic"}, "notes_on_the_results": {"notes": ["They are fitted to E = −Σ J e·e over pairs of unit vectors, so a positive J favours parallel spins. There are 8 couplings, out to 7.8 Å, which take in those of longer bonds. The fit has no separate term for one bond within that reach. The fit misses the energies by 0.00 meV per spin, where those energies span 3.0 meV per spin.", "All of one atom's couplings add up to: Co +2.77 meV. In such a sum each counts as positive where it favours this order. In the model, parallel spins lie 3.0 meV per spin above this order, with the structure held.", "In the model this order is stable against every small turn, so no spiral, canting or other order lies lower."]}, "run_times": {"this_property": ["r²SCAN+U single point, 20 runs (spin-polarised): from 19 s (20 atoms, 36 k-points) to 65 s (40 atoms, 3×3×3 k-mesh) on 16 vCPUs (AMD EPYC), summing to 13 min.", "r²SCAN+U single point (20 atoms, 36 k-points, spin-polarised): 39 s on 4 vCPUs (AMD EPYC).", "UppASD, classical Heisenberg Monte Carlo temperature scan with the model's ground state and spin waves (4 spins and 32 couplings per cell, supercells of some thousands of spins): 16 s on 16 vCPUs (Intel Xeon).", "Together these used 3.5 vCPU-hours."]}}